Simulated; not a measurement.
{"fragment": "CH3", "formula": "CH3", "covered_by": "N*, 8 in the cell, or 6.8 a nm²", "face": "CoSi(100)", "about": "Part of a network of reactions for the thermal atomic layer deposition of CoSi on itself. The slab was cut from the crystal at rev-vdW-DF2's lattice (a = 4.419 Å), and is 7.5 Å thick, with its lowest 50% of atoms held and Co and Si outermost. In rev-vdW-DF2 it had the lowest surface energy, by only 1 to 3%, of 29 endings of 6 low-index faces that aren't polar, each in its smallest cell, at chemical potentials midway between those of the film's equilibria with its two neighbouring solids. In rev-vdW-DF2's tests of this slab with Cl, CO and an adatom, a finer k-mesh than the energies' moved an energy of adsorption by up to 0.008 eV (0.5%), a wider cell (where the site was the same) by 0.005 eV (0.3%), and more held layers by 0.01 eV (0.7%), where the percentages are of those energies' mean size. The clean slab has no moment in rev-vdW-DF2, but r²SCAN+rVV10 has a magnetic state that is 20 meV an atom lower, which isn't used.", "method": "Plane-wave PAW DFT in our DFT code. rev-vdW-DF2 made the structures and vibrations, from starts that learned potentials proposed, and r²SCAN+rVV10, optB88-vdW and RPBE are single points on those structures. optB88-vdW is close kin to rev-vdW-DF2, so their agreement shows little. RPBE has no dispersion, so it binds large fragments too weakly, to the slab and to each other. A star marks what is adsorbed. Energies are electronic, with no zero-point energy unless they say so. PET-MAD ran with D3 dispersion. The slab is Co48Si48, with its lowest 48 atoms held, in a cell of 1.17 nm² by 25 Å, with a dipole correction. Its k-mesh is 2×2 shifted for structures and 3×3 for energies, which are extrapolated from a Gaussian smearing of 0.2 eV. Each energy had a search for lower electronic states. rev-vdW-DF2's also tested for a magnet, and the other methods have spin only where it found one. In a bond or a structure the slab's atoms are marked (s) and the layer's (l), and z is from the slab's highest atom under the layer alone. Atoms count as bonded within 1.22 times the sum of their covalent radii plus 0.1 Å, and hollows of different stacking aren't told apart. Wavenumbers are with the slab held still, so by the reduced mass the stretch of a bond to one of its atoms is too low, by up to about half where that atom is much the lighter. The layer is held still too, so the stretch of a heavy atom's bond to one of its light atoms can be several times too low. The layer's copies are spectators, and whatever the equation names is added to them. Every structure has that same count, which stay whole on the slab but are arranged anew, and its energy is taken against the layer alone, as its own search arranged it, which needn't be the lowest way. What is added can squeeze the spectators into the rest of a small cell, which can cost more than on a wide face at this coverage. Only a metal atom that is added, bare or in a complex, may bond to spectators, and not if one of its ligands is their like. Any other bond to one counts as another species, and so as another step. Whether such a layer would form, or last at a process's temperature, isn't tested here.", "the_layer_alone_in_rev-vdW-DF2": {"copies_by_their_bonds": {"N to 2 Co and 2 Si": 5, "N to 1 Co and 2 Si": 3}, "it_rebuilds_the_face": "It moves atoms of the slab by up to about 1.4 Å."}, "known_errors": ["Against 9 binding energies of H, O and small molecules on Ru, Rh and Ir, derived from measurements, the mean absolute error was 0.33 eV (29% of the mean size) in rev-vdW-DF2, 0.49 (43%) in r²SCAN+rVV10, 0.33 (29%) in optB88-vdW and 0.29 (25%) in RPBE. In rev-vdW-DF2, all of them were too strong. RPBE's error is mostly that of NH₃ and two alkanes, which it binds too weakly or not at all. In rev-vdW-DF2, 7 differences between them of over 0.2 eV (0.61 on average) were 25% off, and 100% had the right sign. So rev-vdW-DF2 missed our pass mark (0.2 eV and 25%, with differences under 50% off and 85% right in sign). Trends between faces are barely tested. No measured case had a halogen, a precursor or a large ligand, or was on Mo or a compound.", "That check is of clean faces. Among spectators only two values were checked, water's binding among O on Ru and CO's barrier to burning among O on Rh (with 0.44 of a layer, against the measured 0.5), and the mean absolute error was 0.18 eV (20% of the mean size) in rev-vdW-DF2, 0.33 (37%) in r²SCAN+rVV10, 0.18 (21%) in optB88-vdW and 0.27 (30%) in RPBE. These are too few for a pass.", "A lower arrangement may exist. A fragment that is no step's reactant has seldom had such a start.", "Of 161 random states and tops on covered faces, a search twice as long from another seed found one lower by over 0.1 eV for 29 (18%), by 1.12 eV at most, and only a higher one for 25. It found one for 1 of the 2 that had none.", "In 14 random cases with no spin in the narrower cells, VASP's r²SCAN+rVV10 gave the saddles' heights over their two ends within 0.008 eV of this program's on average (1.0% of their mean size), and 0.04 eV at worst."], "search": "The learned potential PET-MAD relaxed 124 starts, and then 64 changes to the lowest. Some were set aside, as it bonded to a spectator (8 starts). Another learned potential relaxed the lowest again. DFT relaxed 4 of the proposed structures.", "reaction": "CH3(g) → CH3*", "its_energy_eV": {"covered": {"r²SCAN+rVV10": -2.55, "optB88-vdW": -3.1, "RPBE": -2.58, "signs": "agree"}, "clean": {"rev-vdW-DF2": -2.3, "r²SCAN+rVV10": -2.27, "optB88-vdW": -2.23, "RPBE": -1.78}}, "rise_from_the_clean_face_eV": {"rev-vdW-DF2": -0.64, "r²SCAN+rVV10": -0.28, "optB88-vdW": -0.87, "RPBE": -0.8, "range": "0.59 eV, 91% of their mean size (0.59 eV without RPBE)", "signs": "agree"}, "in_rev-vdW-DF2": {"bonded": "C to 1 Si", "bonded_on_the_clean_face": "C to 1 Co and 1 Si; H to 1 Co", "bonds_to_the_slab_Å": {"C1–Si(s)": [1.86]}, "own_bonds_Å": {"C1–H2": 1.1, "C1–H3": 1.1, "C1–H4": 1.1}, "bader_charge_e": -0.62, "bader_charges_e": {"C1": -0.73, "H2": 0.04, "H3": 0.04, "H4": 0.04}, "work_function_eV": {"the_layer_alone": 5.52, "with_it": 4.99}, "moment_of_the_cell_μB": {"the_layer_alone": 1.95, "with_it": 2.17}, "to_the_nearest_spectators_Å": ["C1–N(l) 2.98", "C1–N(l) 3.08", "C1–N(l) 3.97"], "structure_Å": "C1 0.00 0.00 2.99; H2 -0.44 0.99 3.14; H3 -0.71 -0.76 3.33; H4 0.92 -0.09 3.59; Si(s) 0.40 -0.27 1.19; N(l) 1.14 -1.79 0.89; N(l) 1.01 1.08 0.29; N(l) -2.74 0.46 0.16"}, "doubts": ["Some of these results are doubtful; see the notes after them."], "notes_on_the_results": {"doubts": ["CH3*, with the layer, moves an atom of the slab by about 1.94 Å, so it doesn't simply lie on the face as that was cut.", "CH3* has a moment, but r²SCAN+rVV10 would make the whole slab a magnet. So that method ran without spin, and its energy includes rev-vdW-DF2's change with spin, of -0.05 eV.", "CH3* has a moment in RPBE that differs from rev-vdW-DF2's by over 2 μB, so that energy may include the slab's own magnetism.", "The layer alone has a moment, but r²SCAN+rVV10 would make the whole slab a magnet. So that method ran without spin, and its energy includes rev-vdW-DF2's change with spin, of -0.05 eV."]}, "run_times": ["a search for a fragment's layers with the learned potential PET-MAD (114 atoms): 4,236 s on 16 vCPUs (AMD EPYC).", "anneals by molecular dynamics, and relaxations with a learned potential, and not DFT (104 atoms): 116 s on one shared H100.", "relaxations with a learned potential, and not DFT, 2 runs (104 to 108 atoms): 2 to 4 s each on one shared H100.", "rev-vdW-DF2 relaxation of a slab in our DFT code, 7 runs (104 to 108 atoms): 71 to 293 s each on 16 vCPUs (AMD EPYC, Intel Xeon).", "rev-vdW-DF2 single point on a slab in our DFT code, with a search for lower electronic states, 6 runs (104 to 108 atoms): 48 to 2,982 s each on 16 vCPUs (AMD EPYC, Intel Xeon).", "a search for a fragment's poses with the learned potential PET-MAD (100 atoms): 134 s on 16 vCPUs (AMD EPYC).", "a search for a fragment's poses among spectators with the learned potential PET-MAD (108 atoms): 725 s on 16 vCPUs (AMD EPYC).", "r²SCAN+rVV10 single point on a slab in our DFT code, with a search for lower electronic states, 2 runs (104 to 108 atoms): 161 to 164 s each on 16 vCPUs (AMD EPYC).", "optB88-vdW single point on a slab in our DFT code, with a search for lower electronic states, 2 runs (104 to 108 atoms): 753 to 798 s each on 32 vCPUs (AMD EPYC, Intel Xeon).", "RPBE single point on a slab in our DFT code, with a search for lower electronic states, 2 runs (104 to 108 atoms): 512 to 644 s each on 32 vCPUs (AMD EPYC).", "rev-vdW-DF2 force constants of an adsorbate by finite differences in our DFT code (108 atoms): 2,233 s on 16 vCPUs (Intel Xeon)."]}